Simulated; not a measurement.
{"formula": "SnAs2O7", "space_group": "P2_1/c", "property": "electric field gradients and quadrupole couplings", "method": {"name": "r²SCAN", "program": "dft", "known_error": "In our tests on 74 crystals, 83 quadrupole couplings of various elements lay typically 10% from the measured ones, and within 25% four times in five, though small ones can be far off."}, "notes": ["The gradients are for atoms at rest. Vzz is the tensor's principal value of largest size. A coupling is the size of eQVzz/h, for the isotope's tabulated quadrupole moment Q (Stone, IAEA, INDC(NDS)-0833, 2021). A site's number counts its element's sites in the structure's order.", "Spin–orbit coupling is left out, which can move the gradients at and beside Sn. In our tests it moved some heavy elements' by next to nothing, and Bi's in Bi₂Se₃ by over half.", "The remaining notes are on the crystal's structure and ground state.", "The gap in r²SCAN is typically 20 to 30% too narrow, by our tests."], "caution": "The crystal's structure or ground state is in some doubt; see the notes after the results.", "values": {"sites": {"Sn": {"Vzz_1e21_V_per_m2": 2.05, "asymmetry": 0.31}, "As1": {"Vzz_1e21_V_per_m2": 9.53, "asymmetry": 0.13, "Vzz_axis": "towards a neighbouring O", "isotope": "75As", "quadrupole_coupling_size_MHz": 71.6, "highest_NQR_line_MHz": 35.9}, "As2": {"Vzz_1e21_V_per_m2": 7.89, "asymmetry": 0.45, "Vzz_axis": "towards a neighbouring O", "isotope": "75As", "quadrupole_coupling_size_MHz": 59.3, "highest_NQR_line_MHz": 30.7}, "O1": {"Vzz_1e21_V_per_m2": 15.1, "asymmetry": 0.34, "isotope": "17O", "quadrupole_coupling_size_MHz": 9.34, "highest_NQR_line_MHz": 2.74}, "O2": {"Vzz_1e21_V_per_m2": 14.3, "asymmetry": 0.4, "isotope": "17O", "quadrupole_coupling_size_MHz": 8.88, "highest_NQR_line_MHz": 2.58}, "O3": {"Vzz_1e21_V_per_m2": 14.6, "asymmetry": 0.45, "isotope": "17O", "quadrupole_coupling_size_MHz": 9.04, "highest_NQR_line_MHz": 2.61}, "O4": {"Vzz_1e21_V_per_m2": 14.7, "asymmetry": 0.29, "isotope": "17O", "quadrupole_coupling_size_MHz": 9.08, "highest_NQR_line_MHz": 2.68}, "O5": {"Vzz_1e21_V_per_m2": 14.9, "asymmetry": 0.72, "isotope": "17O", "quadrupole_coupling_size_MHz": 9.21, "highest_NQR_line_MHz": 2.55}, "O6": {"Vzz_1e21_V_per_m2": 15.0, "asymmetry": 0.35, "isotope": "17O", "quadrupole_coupling_size_MHz": 9.28, "highest_NQR_line_MHz": 2.72}, "O7": {"Vzz_1e21_V_per_m2": 15.2, "asymmetry": 0.4, "isotope": "17O", "quadrupole_coupling_size_MHz": 9.43, "highest_NQR_line_MHz": 2.75}}}, "structure": {"cell": {"a": 5.163, "b": 13.093, "c": 9.683, "beta": 121.03}, "sites": [["Sn", "4e", 0.1447, 0.154, 0.3453], ["As", "4e", 0.262, 0.6868, 0.5647], ["As", "4e", 0.3745, 0.0159, 0.6918], ["O", "4e", 0.0497, 0.1801, 0.1166], ["O", "4e", 0.1415, 0.5303, 0.2484], ["O", "4e", 0.2009, 0.7468, 0.1926], ["O", "4e", 0.22, 0.1165, 0.5692], ["O", "4e", 0.3122, 0.5598, 0.6318], ["O", "4e", 0.4191, 0.2192, 0.9292], ["O", "4e", 0.4848, 0.5731, 0.1101]], "relaxed_in": "r²SCAN", "starting_structure": "a guess, made by putting other elements into another crystal's structure, and relaxing or resizing it with learned potentials"}, "ground_state": {"method": "r²SCAN", "program": "dft", "energy_above_hull_meV_per_atom": 0, "magnetic_order": "none"}, "notes_on_the_results": {"notes": ["By Löwdin's projections, As1's p orbital along the axis of Vzz holds 0.65 electrons, and the two across it 0.64 each on average; As2's p orbital along the axis of Vzz holds 0.65 electrons, and the two across it 0.64 each on average. These counts move charge from anions to cations, so they compare only between sites with like neighbours, and to about 0.03 electron. In our tests an imbalance of under 0.2 electron followed the gradient poorly.", "The remaining notes are on the crystal's structure and ground state.", "Learned potentials relaxed some other structures of this formula and put them higher, and DFT didn't calculate them, so one may still be lower."]}, "run_times": {"this_property": ["r²SCAN single point with electric field gradients (40 atoms, 72 k-points): 19 s on 16 vCPUs (AMD EPYC).", "r²SCAN single point (40 atoms, 72 k-points): 41 s on 16 vCPUs (AMD EPYC).", "Together these used 16 vCPU-minutes."]}}